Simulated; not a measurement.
{"formula": "TiNbTe4", "space_group": "P2/m", "property": "orbital make-up of the electronic states", "method": {"name": "r²SCAN+rVV10, with Löwdin's projections of the states", "program": "our DFT code", "known_error": "In our tests on 61 crystals, our DFT code and VASP agreed within 0.05 eV on a centre and 1 point on a share nine times in ten, but another choice of orbitals often changes a share by 10 to 60% of itself, and typically moves a centre by 0.1 eV, or by 0.3 for an early metal's d and 0.7 for a metal's p."}, "notes": ["Our DFT code projects the states on free atoms' orbitals, made orthogonal by Löwdin's method, and our own script averages over energy, so counts and shares are approximate.", "A shell's centre is the mean energy of the middle 80% of its filled states, over all its element's atoms, and its marks are the means around their 10% and 90% points. Its count includes its share of the bonds, so a formally empty shell has one too.", "Energies are from the Fermi level, and states are counted down to −17 eV. A shell may have gaps between its marks, so its centre is a mean and needn't be a level. Weight in a distant band can pull a mark far out, and the centre too.", "Densities of states are of both spins, and are converged to about 5%, except beside narrow peaks and in dips. Those at the Fermi level are averaged over about 0.1 eV, so beside a steep edge they take in its tail.", "The rest of the states lies in shells that aren't named, such as most elements' outer s, or in no orbital, as between the atoms. Most metals' empty p shells aren't projected on, so their neighbours' counts and shares take in part of that weight.", "These states are calculated without spin–orbit coupling, which would split Te 5p."], "structure": {"cell": {"a": 6.474, "b": 3.734, "c": 6.759, "beta": 89.93}, "sites": [["Ti", "1a", 0, 0, 0], ["Nb", "1e", 0.5, 0.5, 0], ["Te", "2m", 0.3297, 0, 0.7376], ["Te", "2n", 0.1627, 0.5, 0.2579]], "relaxed_in": "r²SCAN+rVV10", "starting_structure": "a calculated one from the Alexandria database"}, "values": {"filled_shells": {"Ti 3d": {"electrons_per_atom": 2.9, "centre_eV": -2.31, "lower_mark_eV": -5.8, "upper_mark_eV": -0.4}, "Nb 4d": {"electrons_per_atom": 4.3, "centre_eV": -2.75, "lower_mark_eV": null, "upper_mark_eV": -0.4}, "Te 5s": {"electrons_per_atom": 1.8, "centre_eV": -11.41, "lower_mark_eV": -12.2, "upper_mark_eV": -8.1}, "Te 5p": {"electrons_per_atom": 4.3, "centre_eV": -3.06, "lower_mark_eV": -4.9, "upper_mark_eV": -1.3}}, "states_at_the_fermi_level_per_eV_per_atom": 0.59, "mean_states_per_eV_per_atom_in_ranges_from_the_fermi_level": {"−1.5 to 0 eV": 0.46, "−0.3 to 0 eV": 0.49, "0 to 0.3 eV": 0.7, "0 to 1.5 eV": 0.92}, "shares_at_the_fermi_level_percent": {"Nb 4d": 40, "Ti 3d": 32, "Te 5p": 24, "Te 5s": 1, "the rest": 3}, "states_at_the_fermi_level_per_eV_per_atom_of_its_element": {"Ti 3d": 1.14, "Nb 4d": 1.39, "Te 5s": 0.009, "Te 5p": 0.21}}, "ground_state": {"method": "r²SCAN+rVV10", "program": "our DFT code", "energy_above_hull_meV_per_atom": 26, "magnetic_order": "none"}, "notes_on_the_results": {"notes": ["Part of Nb 4d lies far down, among the s bands, which pull its lower mark down to −7.0 eV, so that isn't given as a value.", "Within 1.5 eV of the Fermi level the density of states, per eV and atom and averaged over about 0.1 eV, is highest (2.27) at +1.25 eV. Within 1.5 eV of the Fermi level it is lowest (0.28) at +0.75 eV."]}, "run_times": {"this_property": ["Our DFT code, r²SCAN+rVV10 single point with density of states (6 atoms, 360 k-points, 1,800-point k-mesh for the density of states): 40 s on 16 vCPUs (AMD EPYC)."]}}